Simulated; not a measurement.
{"material": "Ti₅Sn₃ on Ga₂AsP(110)", "family": "metallic compounds on III–V and II–VI semiconductors", "design": {"semiconductor": "Ga2AsP", "face": "(110)", "contact": "Ti5Sn3"}, "name": "Ti₅Sn₃ on Ga₂AsP(110)", "semiconductor": "Ga2AsP", "semiconductor_face": "(110)", "contact": "Ti5Sn3", "contact_structure": "relaxed from COD 1541129", "contact_space_group": "P6_3/mcm", "spin": "none, so any magnetic order is left out", "terminating_element": null, "segregated_element": null, "method": "Periodic cells of alternating semiconductor and contact, each with two interfaces and its own orientation of the contact, which takes the strain. The learned potential PET-MAD chose each cell's endings and arrangement. Our DFT code then relaxed all but the semiconductor's middle in r²SCAN (PAW, 480 eV). A barrier joins r²SCAN's Fermi level to the bulk's HSE06 band edges through the electrostatic potential in that middle, with spin–orbit coupling in the valence edge. It and the interface energy are means of the cell's two interfaces. The interface energy is against the bulk semiconductor and the strained contact, whose strain energy is the learned potential's, at the chemical potentials given, which are in the middle of any range that is left free, and against the pure element for any added atoms. That with no reservoir has each cell at the potentials that favour it least, of those that the two crystals allow with the difference between the two mixed elements held as given. A relaxation has settled once its forces are under 0.12 eV/Å and the next step promises under 0.03 eV, or once they are under 0.35 eV/Å and two steps have gained under 0.03 eV.", "check_against_measurements": {"summary": "This method failed its comparison with measurements on such contacts. Against 47 published barriers of cleanly laid contacts on III–V crystals, nearly all pure metals and two on an antimony-covered face, it was 0.30 eV off (root mean square), and 0.19 eV too low on average. The difference between two contacts on one crystal was 0.22 eV off, which is worse than the 0.17 eV of predicting none, though the difference between two semiconductors under one metal did beat that. These compounds, the ordered alloys and interface energies are unchecked. So these values are this method's, and aren't known to be a real contact's.", "properties": {}}, "notes": ["arsenic's chemical potential is against its layers as r²SCAN relaxed them, which lie much further apart than in grey arsenic", "every interface is clean and at 0 K; the search lets the outer 3 to 4 Å of each crystal mix, which for a reactive metal can take up most or all of the contact, as that may be only 11 Å thick", "the search is short and can miss the lowest arrangement, and the barriers have no image lowering or band bending", "the k-mesh is shifted to leave out the zone's centre, so states at a band's very edge aren't sampled; a negative barrier means that the Fermi level lies in the band, and its size is rough", "VASP supplied the band edges' small steps from the k-mesh to the true extrema, and the spin–orbit shift", "the two mixed elements' chemical potentials differ as the energies of formation of GaAs and GaP do, or as nearly as the contact allows", "Ga₂AsP is an ordered crystal, which stands for the alloy with equal parts"], "caution": "Some of these results are doubtful; see the notes after them.", "electron_barrier_eV": 0.94, "hole_barrier_eV": 0.87, "hse06_band_gap_eV": 1.81, "interface_energy_J_per_m2": -0.03, "interface_energy_with_no_reservoir_J_per_m2": 0.57, "values_are": "means over the cells", "cells_without_a_result": 0, "barrier_standard_error_eV": 0.14, "barrier_standard_error_is": "from the 0.14 eV by which such a contact's cells usually scatter", "chemical_potentials_against_the_elements_eV": {"Ga": -0.44, "As": -0.44, "P": -0.59, "Ti": -0.36, "Sn": -0.59}, "cells": [{"contact_face": "(10-10)", "contact_strains_percent": [2.5, -2.2], "area_angstrom2": 43.7, "formula": "As15Ga27P14Sn8Ti20", "electron_barrier_eV": 0.94, "hole_barrier_eV": 0.87, "interface_energy_J_per_m2": -0.03, "rough_electron_barriers_at_the_semiconductors_upper_and_lower_faces_from_the_field_in_its_middle_eV": [1.02, 0.86], "k_mesh": [6, 4, 1], "largest_force_eV_per_angstrom": 0.112, "relaxation_settled": true, "thickest_mixed_layer_angstrom": 2.6, "contact_atoms": 28, "contact_atoms_over_3.6_angstrom_from_the_semiconductors": 10, "structure_from_the_learned_potential": {"lattice_angstrom": [[0.0, 5.561, 0.0], [-7.861, 0.0, 0.0], [0.55, -2.398, 38.493]], "species": ["As", "Sn", "Ti", "Ti", "Sn", "Ga", "Ti", "Ti", "Ti", "Ga", "As", "As", "P", "P", "Ga", "Ga", "Ga", "Ga", "As", "As", "Ga", "P", "Ga", "P", "As", "Ga", "As", "Ga", "Ga", "P", "Ga", "P", "As", "Ga", "As", "Ga", "Ga", "P", "Ga", "P", "As", "Ga", "As", "Ga", "Ga", "P", "Ga", "P", "As", "As", "Ga", "Ga", "Ga", "P", "Ga", "P", "Ga", "Ga", "As", "As", "Ti", "P", "Ti", "Ti", "Ga", "P", "Ti", "Ti", "Sn", "Sn", "Ti", "Ti", "Ti", "Ti", "Ti", "Ti", "Sn", "Sn", "Sn", "Sn", "Ti", "Ti", "Ti", "Ti"], "cartesian_positions_angstrom": [[-2.44, 5.693, -14.801], [-7.178, 4.175, -14.586], [-4.406, 4.247, -14.676], [-0.3, 1.386, -14.657], [-5.324, 1.443, -14.522], [-2.514, 2.627, -14.493], [-1.622, 4.356, -12.942], [-6.171, 2.803, -12.207], [-6.336, 5.601, -12.206], [-0.94, 1.658, -12.086], [-4.057, 4.169, -11.975], [-0.116, 3.984, -11.058], [-5.89, 1.486, -10.008], [-1.975, 1.396, -9.898], [-3.943, 5.639, -9.962], [0.005, 5.777, -9.464], [-1.988, 2.774, -7.93], [-5.86, 2.724, -7.895], [-3.943, 4.203, -7.959], [-7.832, 4.143, -7.717], [-3.923, 0.023, -5.923], [-5.876, 1.384, -5.916], [-0.001, 0.087, -5.828], [-1.977, 1.407, -5.938], [-3.93, 4.171, -3.931], [-5.896, 2.732, -3.931], [0.0, 4.171, -3.931], [-1.965, 2.732, -3.931], [-3.93, 0.049, -1.965], [-5.896, 1.39, -1.965], [0.0, 0.049, -1.965], [-1.965, 1.39, -1.965], [-3.93, 4.171, 0.0], [-5.896, 2.732, 0.0], [0.0, 4.171, 0.0], [-1.965, 2.732, 0.0], [-3.93, 0.049, 1.965], [-5.896, 1.39, 1.965], [0.0, 0.049, 1.965], [-1.965, 1.39, 1.965], [-3.93, 4.171, 3.931], [-5.896, 2.732, 3.931], [0.0, 4.171, 3.931], [-1.965, 2.732, 3.931], [-3.958, 0.04, 5.895], [-5.9, 1.398, 5.911], [0.018, 0.046, 5.897], [-1.97, 1.365, 5.874], [-3.959, 4.143, 7.853], [-7.829, 4.143, 7.866], [-1.956, 2.807, 7.744], [-5.899, 2.667, 7.937], [-0.051, 5.632, 9.762], [-1.985, 1.425, 9.626], [-3.925, 5.601, 9.774], [-5.92, 1.355, 9.93], [-1.528, 2.044, 11.819], [-3.311, 4.93, 12.035], [-0.711, 4.624, 12.174], [-5.888, 4.5, 12.29], [-6.016, 1.836, 12.483], [-3.747, 1.733, 13.199], [-1.855, 0.439, 14.151], [-1.873, 3.183, 14.176], [-4.35, 4.412, 14.336], [-7.436, 1.803, 14.441], [-7.018, 4.609, 14.574], [-5.108, 1.703, 15.344], [-1.096, 4.572, 16.607], [-2.676, 1.776, 16.639], [-4.017, 4.539, 16.792], [-7.69, 1.788, 16.822], [-4.78, 1.782, 18.376], [-6.801, 4.593, 18.32], [-1.841, 0.395, 19.015], [-1.852, 3.184, 19.01], [-4.336, 4.568, 19.474], [-7.247, 1.805, 19.524], [-3.393, 1.789, 20.948], [-0.257, 4.566, 20.941], [-5.746, 3.198, 21.599], [-5.765, 0.403, 21.566], [-0.773, 1.743, 21.966], [-2.902, 4.6, 21.836]]}, "structure_relaxed_in_r2scan": {"lattice_angstrom": [[0.0, 5.561, 0.0], [-7.861, 0.0, 0.0], [0.686, -2.226, 38.509]], "species": ["As", "Sn", "Ti", "Ti", "Sn", "Ga", "Ti", "Ti", "Ti", "Ga", "As", "As", "P", "P", "Ga", "Ga", "Ga", "Ga", "As", "As", "Ga", "P", "Ga", "P", "As", "Ga", "As", "Ga", "Ga", "P", "Ga", "P", "As", "Ga", "As", "Ga", "Ga", "P", "Ga", "P", "As", "Ga", "As", "Ga", "Ga", "P", "Ga", "P", "As", "As", "Ga", "Ga", "Ga", "P", "Ga", "P", "Ga", "Ga", "As", "As", "Ti", "P", "Ti", "Ti", "Ga", "P", "Ti", "Ti", "Sn", "Sn", "Ti", "Ti", "Ti", "Ti", "Ti", "Ti", "Sn", "Sn", "Sn", "Sn", "Ti", "Ti", "Ti", "Ti"], "cartesian_positions_angstrom": [[-2.567, 5.694, -14.79], [-7.324, 4.196, -14.607], [-4.548, 4.258, -14.668], [-0.445, 1.425, -14.735], [-5.508, 1.463, -14.582], [-2.672, 2.617, -14.47], [-1.76, 4.357, -12.931], [-6.299, 2.82, -12.226], [-6.459, 5.584, -12.231], [-0.965, 1.671, -12.111], [-4.152, 4.198, -11.987], [-0.242, 3.985, -11.046], [-5.881, 1.516, -10.023], [-1.969, 1.378, -9.887], [-3.969, 5.651, -9.941], [0.03, 5.787, -9.456], [-1.991, 2.769, -7.945], [-5.87, 2.712, -7.886], [-3.954, 4.198, -7.952], [-7.835, 4.136, -7.71], [-3.927, 0.029, -5.925], [-5.88, 1.383, -5.904], [-0.009, 0.088, -5.833], [-1.985, 1.412, -5.934], [-3.93, 4.171, -3.931], [-5.896, 2.732, -3.931], [0.0, 4.171, -3.931], [-1.965, 2.732, -3.931], [-3.93, 0.049, -1.965], [-5.896, 1.39, -1.965], [0.0, 0.049, -1.965], [-1.965, 1.39, -1.965], [-3.93, 4.171, 0.0], [-5.896, 2.732, 0.0], [0.0, 4.171, 0.0], [-1.965, 2.732, 0.0], [-3.93, 0.049, 1.965], [-5.896, 1.39, 1.965], [0.0, 0.049, 1.965], [-1.965, 1.39, 1.965], [-3.93, 4.171, 3.931], [-5.896, 2.732, 3.931], [0.0, 4.171, 3.931], [-1.965, 2.732, 3.931], [-3.954, 0.045, 5.897], [-5.894, 1.408, 5.903], [0.02, 0.056, 5.903], [-1.969, 1.372, 5.87], [-3.955, 4.161, 7.854], [-7.835, 4.142, 7.86], [-1.966, 2.799, 7.76], [-5.893, 2.676, 7.935], [-0.04, 5.644, 9.757], [-1.976, 1.44, 9.664], [-3.906, 5.603, 9.812], [-5.912, 1.368, 9.924], [-1.62, 2.135, 11.858], [-3.366, 4.667, 12.011], [-0.786, 4.805, 12.249], [-5.94, 4.579, 12.344], [-6.076, 1.862, 12.469], [-3.799, 1.89, 13.142], [-1.916, 0.601, 14.171], [-1.927, 3.326, 14.188], [-4.389, 4.756, 14.354], [-7.471, 1.933, 14.43], [-7.044, 4.752, 14.597], [-5.131, 1.931, 15.324], [-1.146, 4.748, 16.614], [-2.72, 1.964, 16.653], [-4.065, 4.734, 16.813], [-7.733, 1.977, 16.807], [-4.812, 1.975, 18.401], [-6.814, 4.749, 18.292], [-1.876, 0.578, 19.006], [-1.889, 3.363, 19.012], [-4.352, 4.749, 19.493], [-7.294, 1.971, 19.521], [-3.415, 1.969, 20.969], [-0.286, 4.742, 20.917], [-5.775, 3.371, 21.571], [-5.793, 0.58, 21.546], [-0.816, 1.893, 21.99], [-2.902, 4.792, 21.862]]}}], "notes_on_the_results": {"notes": ["in cell 1 the two interfaces together are rich in the semiconductor's anions, as the search could choose among a face's endings and add atoms; a real contact with fewer to draw on could have another barrier", "in its cell the two crystals have mixed, so the interface isn't abrupt: the barrier there is that of the mixed layer found, and not of the contact's own crystal and face, and the interface energy includes the heat of that reaction, as far as this thin cell and short search let it go", "the search could add or remove atoms at the chemical potentials given, as if from a reservoir, and the interface energy includes what that gained; had the two crystals been their only source, with pure elements left over or the alloy's proportions shifted, the same cells would give 0.57 J/m², or less if those elements reacted in turn"]}, "run_times": ["structure search with the learned potential PET-MAD (84 atoms): 707 s on 16 vCPUs (AMD EPYC).", "r²SCAN relaxation in our DFT code (84 atoms): 110 s on 16 vCPUs (Intel Xeon).", "r²SCAN single point in our DFT code (84 atoms): 376 s on 16 vCPUs (Intel Xeon)."]}